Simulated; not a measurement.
{"formula": "MgSeO3·6H2O", "space_group": "R3", "property": "lattice thermal conductivity", "of": {"temperature_K": 600}, "method": {"name": "the phonons' Boltzmann equation with three-phonon, four-phonon and isotope scattering, and wave-like tunnelling between branches, on forces from r²SCAN+rVV10", "program": "The DFT code, phono3py 4.13 and FourPhonon 1.3, with our own scripts for the force constants", "known_error": "In our tests near 300 K, some in PBEsol, crystals that were too anharmonic for this method or had imaginary modes came out at 0.3 to 4 times the measured value."}, "notes": ["The crystal is taken as perfectly ordered, and any mixing of its elements on one kind of site, as in a solid solution, would usually lower the conductivity, and greatly if their masses differ widely.", "An element's sites are numbered in the order in which the structure lists them.", "Wavevectors q are in the reciprocal axes of the conventional cell.", "The remaining notes are on the crystal's structure and ground state.", "In a crystal of molecules, the gap in r²SCAN+rVV10 was typically 35 to 45% narrower than by G₀W₀ in our tests."], "caution": "Some of these results are doubtful; see the notes after them.", "values": {"conductivity_W_per_m_K": null}, "structure": {"cell": {"a": 8.878, "c": 8.691}, "sites": [["Mg", "3a", 0, 0, -0.0031], ["H", "9b", 0.0204, 0.4148, 0.7899], ["H", "9b", 0.0214, 0.1794, 0.2558], ["H", "9b", 0.0318, 0.5543, 0.5031], ["H", "9b", 0.1284, 0.7619, 0.4991], ["Se", "3a", 0, 0, 0.5311], ["O", "9b", 0.0059, 0.8093, 0.8686], ["O", "9b", 0.0536, 0.1912, 0.4408], ["O", "9b", 0.1472, 0.4776, 0.8111]], "relaxed_in": "r²SCAN+rVV10", "starting_structure": "a calculated one from the Materials Project"}, "ground_state": {"method": "r²SCAN+rVV10", "program": "dft", "energy_above_hull_meV_per_atom": 0, "magnetic_order": "none"}, "notes_on_the_results": {"notes": ["The conductivity isn't settled, since in displacements as large as thermal motion's at 600 K the cubic forces are 31.9% of the harmonic ones, and we trust force constants of the lattice at rest only up to 30%. The fitted force constants give no imaginary phonon.", "Its phonons' widths are on average 62.1% of their frequencies, counting none as over 100%, where we trust this perturbation theory only up to 8%. Without four-phonon scattering, whose calculated rates are unsure once they are so high, the mean width would be 10.6%. Much of the heat would pass by tunnelling between modes, which this method overestimates in a crystal of weakly bound layers, chains or molecules. The solution itself came to 3.04 W/(m K), as a mean over directions. That and the figures below may be far off, and count as no values. In our tests, crystals that were too anharmonic mostly came out at 0.4 to 0.9 times their measured conductivities, but CuI at 4 times. The force constants were fitted to the forces in 92 randomly displaced supercells, with Born charges found by perturbation theory with r²SCAN.", "By direction, the solution came to 3.42 W/(m K) in the plane of a and b, and 2.28 along c. The lowest isn't settled, since much of it is tunnelling between modes, which this method overestimates across weakly bound layers or chains. The middle principal value, 3.42, may be too high, since 98% of it is tunnelling between modes, which this method overestimates across weakly bound chains or molecules.", "The heat capacity is 3.26 MJ/(m³ K). In displacements as large as classical thermal motion's, the cubic forces are 32% of the harmonic ones. The strongest bonds set that figure, which says little of a loosely held atom. Over all the modes, most of which carry little heat, the phonons' widths are on average 62.1% of their frequencies, and would be 10.6% without four-phonon scattering. Four-phonon collisions make 62% of the scattering of those that carry the heat.", "Half of the heat is carried by phonons below 168 cm⁻¹, and nine tenths below 398, in a spectrum that reaches 3501 and whose widest gap runs from 1733 to 2994. Half is carried by free paths of over 0.14 nm, in modes that hold 3.6% of the heat capacity. Half is carried by phonons that are faster than 1.5 km/s, and half by those that live longer than 0.10 ps. These medians follow whichever modes still carry the heat, so more scattering can raise them.", "By frequency, in steps of 50 cm⁻¹ from zero, the shares of the heat are 36, 4, 5, 13, 9, 8, 6, 8 and 5%, with 4% above 450. By branch, counted from the lowest at each wavevector, the first 6 carry 8, 27, 5, 1, 0 and 0%, and the other 63 together 59%.", "These are the 8 modes with the largest shares of the heat on this mesh of 375 wavevectors, each with its number of equivalent wavevectors, its frequency, speed and lifetime, and their joint share: branch 2 at q = (1/5, 0, 0), ×6, 23 cm⁻¹, 2.4 km/s, 1.4 ps, 8.2%; branch 2 at q = (1/5, 0, 1/5), ×6, 28 cm⁻¹, 2.1 km/s, 1.8 ps, 6.7%; branch 2 at q = (0, 1/5, 1/5), ×6, 28 cm⁻¹, 2.3 km/s, 1.1 ps, 5.2%; branch 2 at q = (0, 0, 1/5), ×2, 17 cm⁻¹, 1.5 km/s, 3.6 ps, 2.6%; branch 1 at q = (1/5, 0, 0), ×6, 15 cm⁻¹, 1.9 km/s, 0.55 ps, 1.9%; branch 3 at q = (1/5, 0, 0), ×6, 47 cm⁻¹, 4.6 km/s, 0.07 ps, 1.5%; branch 3 at q = (0, 0, 1/5), ×2, 28 cm⁻¹, 3.4 km/s, 0.28 ps, 1.0%; branch 1 at q = (1/5, 1/5, 0), ×6, 27 cm⁻¹, 1.8 km/s, 0.43 ps, 1.0%. The modes nearest Γ also stand for the longer waves that the mesh misses, so their shares, and those of the lowest frequencies, depend on the mesh. The four-phonon rates are sampled at random, so the lifetime and share of a mode that is scattered mostly that way can be far off.", "It would be 9% higher without four-phonon scattering, the same with one isotope of each element, and the same by relaxation times, which treat every collision as resisting the flow. Tunnelling between modes gives 98% of it, or 3.0 W/(m K), which is left out of the shares of the heat above. In grains of 100 nm, whose walls scatter every phonon, it is 3.04 W/(m K), or 100% as much. That includes 3.0 W/(m K) of tunnelling, which was calculated again with the walls' scattering added to the modes' widths. Of the heat in those grains, tunnelling aside, half is carried below 170 cm⁻¹ and nine tenths below 398, and the lowest three branches carry 39%. Tunnelling isn't calculated again for the mean values without four-phonon scattering and with one isotope of each element, but is held at 3.0 W/(m K).", "By the fitted force constants, the lowest optical mode at Γ is 94 cm⁻¹, with 63% of its kinetic energy on O (23% on O2 and 21% on O1) and 26% on Se; and the lowest mode of the waves that double the cell, at q = (1/2, 0, 1/2), is 36 cm⁻¹, with 59% of its kinetic energy on O (27% on O1 and 17% on O2) and 37% on Se. Under 40 cm⁻¹ the fit can be off by tens of cm⁻¹, and can hide a weak instability. A mode can be low because its atoms are heavy, so these shares needn't show which atom is held most loosely.", "At 600 K its phonons are strongly damped. Heat then also shifts their frequencies, which is left out, and can change the value by a third or more. The widths and the four-phonon share may be too high, and the conductivity too low, since the crystal has stiff bonds, with phonons up to 3501 cm⁻¹, and where such bonds swing, as in a molecular ion, this method can overstate four-phonon scattering. Hydrogen's zero-point motion is large, and its effect on the force constants is left out. In our test, r²SCAN gave LiH 1.5 times its measured conductivity, and NaH 3 times a pressed pellet's.", "A separate calculation of its harmonic spectrum, by frozen waves, found no imaginary mode at its own wavevectors.", "The remaining notes are on the crystal's structure and ground state.", "Learned potentials relaxed some other structures of this formula and put them higher, and DFT didn't calculate them, so one may still be lower."]}, "run_times": {"this_property": ["Drawing of randomly displaced supercells: 4 s on 4 vCPUs (AMD EPYC).", "r²SCAN+rVV10 single point, 96 runs: from 5 s (92 atoms, 4 k-points) to 31 s (92 atoms, 2×2×2 k-mesh) on 16 vCPUs, summing to 14 min.", "r²SCAN DFPT permittivity and Born charges with their ground state (23 atoms, 54 k-points, further k-points of its own for the field's response): 10 s on 16 vCPUs (AMD EPYC).", "phono3py and FourPhonon, phonon Boltzmann transport with three-phonon scattering and randomly sampled four-phonon processes, after a fit of force constants to given forces (23 atoms, 375 three-phonon q-points): 6.7 min on 16 vCPUs (Intel Xeon).", "Together these used 5.6 vCPU-hours."]}}